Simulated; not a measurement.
{"formula": "CdGeP2", "space_group": "I-42d", "property": "point defect", "of": {"defect": "interstitial Ge"}, "method": {"name": "r²SCAN supercell at one k-point, searched from several starting structures in PBEsol, corrected for its size, and set against HSE06's band edges", "program": "VASP 6.6.1, with our DFT code for the band edges and the permittivity, and pydefect 0.10.1 for the correction", "known_error": "This sort of defect wasn't checked systematically, but donors' levels deeper than 0.1 eV were 0.4 eV from measured ones on average, and anion vacancies' 0.6 eV; formation energies were 0.5 eV off for Schottky and Frenkel pairs, nearly all in halides, and a like calculation of neutral oxygen vacancies was 0.8 eV off."}, "notes": ["Charges from +4 to 0 were calculated, in a supercell of 48 atoms whose images lie 10.6 Å apart. There, at one mean-value k-point, away from Γ, VASP relaxed 18 defect structures with PBEsol, and then, with r²SCAN, the best at each charge that the defect held. A relaxation stops, often at its first step in the second functional, once it is predicted to gain under 4 meV more in the first or 8 meV in the second, and that gain is counted. One that runs out of steps may have up to 50 meV left. The size correction (after Kumagai and Oba) uses a static permittivity of 13.2 to 13.3 by axis.", "The remaining notes are on the crystal's structure and ground state.", "The gap in r²SCAN is typically 20 to 30% too narrow, by our tests."], "caution": "Some of these results are doubtful; see the notes after them.", "values": {"host_band_gap_eV": 1.67, "stable_charges": [2, 1, 0], "further_charges_may_be_stable": true, "transition_levels": [{"charges": "+2/+1", "above_valence_band_eV": 0.73, "below_conduction_band_eV": 0.94}, {"charges": "+1/0", "above_valence_band_eV": 0.81, "below_conduction_band_eV": 0.86}], "formation_energy_with_fermi_level_at_valence_band_top_eV": {"+3": 2.11, "+2": 1.84, "+1": 2.58, "0": 3.39}, "formation_energy_with_fermi_level_in_mid_gap_eV": 3.39, "growth_for_these_energies": {"favours_the_defect": "most", "chemical_potentials_from_elements_at_0_K_eV": {"Ge": 0.0}, "in_equilibrium_with": ["elemental Ge"]}, "opposite_growth": {"chemical_potentials_from_elements_at_0_K_eV": {"Ge": -0.07}, "in_equilibrium_with": ["solid CdP₂ from the Materials Project"], "adds_to_formation_energy_eV": 0.07}, "unpaired_electrons": {"+2": 0, "+1": 1, "0": 0}, "capture_of_a_carrier": {"charge_before": 1, "captures": "electron", "zero_phonon_line_eV": 0.86, "relaxation_energy_eV": 0.19, "mean_phonon_energy_meV": 25, "huang_rhys_factor": null, "classical_barrier_to_nonradiative_capture_eV": 0.58, "emission_peak_if_radiative_eV": 0.67, "emission_width_at_300_K_eV": 0.24}}, "structure": {"cell": {"a": 5.76, "c": 10.828}, "sites": [["Cd", "4a", 0, 0, 0], ["Ge", "4b", 0, 0, 0.5], ["P", "8d", 0.2834, 0.25, 0.125]], "relaxed_in": "r²SCAN", "starting_structure": "a measured one from the Crystallography Open Database"}, "ground_state": {"method": "r²SCAN", "program": "our DFT code", "energy_above_hull_meV_per_atom": 0, "magnetic_order": "none"}, "notes_on_the_results": {"notes": ["Aligned by the mean electrostatic potential, HSE06's valence-band top lies 0.26 eV below r²SCAN's, and its conduction-band bottom 0.15 eV above r²SCAN's, whose gap is 1.26 eV with the supercell's settings. Unless it is said below, a deep level stays put while those edges move, so its depth changes by that edge's shift.", "At a charge of +2, it has 4 P at 2.47 to 2.50 Å, 1 Cd at 2.90 Å and 1 Ge at 3.00 Å. At a charge of +1, with one unpaired electron and 48% of the atoms' spin on one P and one Ge, it has 1 P at 2.32 Å, 2 Ge at 2.39 to 2.49 Å and 1 Cd at 2.74 Å, and one P atom has moved 2.3 Å away from it. At a charge of 0, it has 1 P at 2.31 Å, 2 Ge at 2.39 to 2.47 Å and 1 Cd at 2.70 Å, and one P atom has moved 2.3 Å away from it.", "At a charge of +1 the defect can capture an electron from the conduction-band bottom, which frees 0.86 eV. The atoms then move, by 5.8 amu^½ Å in mass-weighted distance, and give 0.19 eV to phonons, so the emission peaks at 0.67 eV. Of that relaxation, 0.03 eV is the correction for the cell's size, mostly for the ions' polarisation beyond it. The motion and its forces are only those within the cell. By the forces that set off that motion, the phonons' mean energy is 25 meV, and so the Huang–Rhys factor is 7.6. That makes the band 0.16 eV wide at half its height in the cold, and 0.24 eV at 300 K. The two states' parabolas cross 0.58 eV up, which is the classical barrier to capture without light. Any error in HSE06's gap passes into these energies. Stiff modes rule the phonons' mean energy, and far softer ones the atoms' motion, so that Huang–Rhys factor can't be trusted. In our tests in GaN, this method's emission peaks were 0.15 to 0.9 eV too low.", "No run was made at a negative charge, since the search stops where PBEsol shows no level of the defect's own for more electrons, so such a state isn't ruled out.", "These numbers aren't settled, and are only for information. With the Fermi level at the valence-band top, the formation energy came out at 2.60 eV at a charge of +4.", "The size correction reaches 1.6 eV, so the energy at a charge of +3 is less sure. The charge +1 is stable by only 0.04 eV, which is within this method's error, so it may not be stable at all. Each charge's spin was chosen in PBEsol, at a k-point that splits degenerate levels, so a higher one may be the true one. Only its likeliest places were calculated, so a lower one may have been missed. At a charge of +1 and 0 it has pushed one P so far that it may have taken that atom's site, and left that atom as the interstitial. The two may then cost less apart. Only the nearest neighbours are listed, so longer bonds may be left out."]}, "run_times": {"this_property": ["Our DFT code, r²SCAN single point (8 atoms, 75 k-points): 7 s on 4 vCPUs (Intel Xeon).", "Our DFT code, HSE06 single point with band energies (8 atoms, 75 k-points, bands at 3 k-points): 31 s on 16 vCPUs (AMD EPYC).", "Our DFT code, r²SCAN single point with band energies (8 atoms, 5×5×5 k-mesh, bands at 4 k-points): 11 s on 4 vCPUs (Intel Xeon).", "Our DFT code, r²SCAN DFPT Γ-point phonons, permittivity and Born charges with their ground state (8 atoms, 147 k-points, 256-point k-mesh for the field's response in a reduced basis): 2.2 min on 16 vCPUs (AMD EPYC).", "Our DFT code, r²SCAN DFPT permittivity and Born charges with their ground state (8 atoms, 600 k-points, 1,152-point non-uniform k-mesh for the field's response in a reduced basis): 15 min on 16 vCPUs (Intel Xeon).", "pydefect, finite-size charge corrections, 18 runs: 2 to 4 s each on 4 vCPUs (Intel Xeon), summing to 41 s.", "Its runs, timed or not, include those on the perfect crystal, and any on an element, but not those behind its hull of competing phases."]}}